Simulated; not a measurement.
{"material": "amorphous C₇₉H₂₁ at 2.713 g/cm³", "nominal_atomic_percent": {"C": 79.0, "H": 21.0}, "how_its_cells_were_made": "Learned potentials (NEPs) cooled 6 melts of about 115 atoms (starting temperature 4000 K) at 35 to 560 K/ps, at the stated density. Of several coolings of each, the amorphous one of lowest energy was annealed by the learned potential PET-MAD. The amorphous ones were 5 from NEP89. VASP, in r²SCAN+rVV10 without spin, then relaxed each glass's atoms at 0 K. Springs hindered gas molecules from forming while it was hot. The density is an input. So fast a quench leaves far more dangling bonds than a real film has, and the composition may really crystallise or unmix.", "remarks": ["Some of these results are doubtful; see the notes after them."], "cell": "Number 4 of 5. One cell's values scatter about the glass's.", "atoms_in_the_cell": {"C": 91, "H": 24}, "structure": {"method": "A learned potential's quench, last relaxed in r²SCAN+rVV10 by our DFT code.", "cubic_cell_side_angstrom": 8.81, "positions_angstrom": {"C": [[2.37, 8.06, 8.37], [2.97, 5.4, 2.6], [3.08, 5.54, 7.59], [6.19, 8.51, 1.4], [2.03, 7.94, 4.54], [7.65, 8.52, 8.32], [3.53, 4.74, 3.73], [2.67, 3.34, 8.6], [6.31, 1.76, 0.08], [5.49, 1.25, 6.18], [2.96, 5.49, 4.92], [6.89, 0.93, 6.55], [8.33, 4.26, 1.49], [6.47, 4.04, 4.78], [0.94, 4.02, 2.04], [5.11, 3.43, 4.96], [2.79, 1.36, 5.47], [5.86, 5.44, 0.67], [1.68, 1.16, 1.28], [6.93, 7.73, 0.32], [1.56, 8.56, 3.3], [6.07, 8.74, 3.84], [4.54, 4.13, 6.19], [0.78, 0.92, 7.43], [1.52, 3.75, 7.71], [6.11, 1.4, 3.87], [7.57, 3.33, 4.51], [0.25, 1.45, 0.92], [8.18, 5.61, 8.28], [0.16, 8.4, 7.85], [3.36, 1.47, 3.16], [4.47, 3.82, 3.71], [7.97, 0.97, 5.53], [5.87, 7.94, 4.91], [8.09, 1.45, 1.84], [8.5, 1.34, 3.27], [4.92, 1.53, 8.5], [1.04, 3.44, 3.46], [1.74, 5.23, 2.08], [4.92, 3.19, 2.45], [1.02, 1.97, 3.64], [4.55, 7.19, 2.43], [0.11, 3.25, 7.93], [5.07, 4.69, 8.65], [7.51, 1.82, 4.29], [8.61, 6.55, 2.34], [2.6, 1.86, 0.25], [3.75, 1.5, 4.46], [0.91, 7.57, 5.35], [0.04, 8.69, 3.53], [7.7, 5.61, 1.79], [8.49, 8.37, 4.96], [0.77, 6.1, 8.26], [3.24, 6.84, 2.85], [1.98, 1.18, 2.81], [5.73, 1.9, 2.51], [3.55, 5.03, 6.2], [8.11, 7.87, 2.59], [7.19, 6.23, 0.41], [1.05, 7.48, 8.18], [6.31, 5.57, 6.61], [4.27, 1.91, 2.15], [7.33, 1.14, 8.01], [7.75, 5.76, 6.88], [0.49, 1.34, 6.03], [5.86, 8.6, 6.22], [4.51, 1.42, 7.22], [1.1, 6.48, 2.05], [3.74, 0.08, 1.08], [3.44, 7.07, 7.81], [5.58, 4.37, 7.24], [2.37, 8.48, 1.05], [6.25, 5.49, 2.17], [8.16, 4.19, 8.78], [1.41, 1.62, 5.1], [5.84, 6.68, 2.96], [0.05, 4.04, 4.42], [2.25, 0.87, 7.82], [1.67, 5.23, 7.78], [3.12, 6.99, 4.43], [3.94, 1.47, 0.75], [3.18, 1.23, 6.78], [5.12, 1.88, 4.9], [6.3, 5.46, 5.14], [5.98, 6.55, 4.43], [6.6, 1.26, 1.46], [8.73, 1.79, 8.3], [6.63, 7.95, 2.71], [2.04, 7.59, 2.23], [4.77, 8.17, 1.52], [3.61, 4.36, 8.59]], "H": [[1.45, 3.34, 1.38], [6.42, 2.83, 0.14], [8.34, 8.34, 1.64], [1.85, 3.42, 6.71], [5.49, 8.11, 7.09], [3.66, 7.46, 6.81], [7.97, 6.77, 6.55], [7.14, 3.94, 8.67], [4.36, 7.12, 8.37], [7.7, 7.65, 5.01], [2.03, 3.7, 3.81], [0.54, 4.0, 5.39], [4.05, 7.39, 4.82], [8.68, 5.09, 4.19], [1.18, 7.44, 6.38], [0.62, 6.55, 5.05], [8.34, 5.1, 6.26], [1.88, 5.32, 4.92], [5.73, 6.43, 6.93], [4.99, 3.79, 1.58], [8.44, 3.31, 6.94], [6.07, 4.62, 2.74], [6.24, 3.51, 7.28], [7.69, 3.52, 1.94]]}}, "density": {"method": "It's an input.", "g_per_cm3": 2.71}, "pressure": {"method": "The static pressure at that density, in r²SCAN+rVV10 by our DFT code.", "known_error": "It was within 1.5 GPa of VASP's in 19 films. It depends on the quench, and isn't a prediction of a deposited film's stress.", "caution": "Some of these results are doubtful; see the notes after them.", "gpa": 20.1, "notes_on_the_results": {"caution": ["At this density the quenched network is strongly compressed, so the values below aren't those of a film that is free of stress."]}}, "thermal_conductivity": {"method": "Calculated by the harmonic theory of Allen and Feldman, in r²SCAN+rVV10 without spin, by our plane-wave PAW DFT code. That relaxed the cell's atoms again at its volume, to 0.003 eV/Å, and found its force constants by perturbation theory, at 500 eV and the k-point (¼, ¼, ¼). They were interpolated to 4×4×4 wavevectors, with the long-ranged forces of the Born charges. A mode's diffusivity sums its couplings to the others by the heat flux, and we gave that sum's delta function a Gaussian's standard deviation of 3 meV, which is four spacings of the lower half of the modes. The modes have Bose–Einstein statistics, and the structure is frozen at every temperature. Anharmonicity, the long free paths of sound waves, any electrons' heat and a film's interfaces are left out.", "known_error": "It failed its check, and can read far too low. For 17 films of silicon nitride, silicon and carbon at room temperature, it gave a median 0.7 of the measured value, and 0.4 to 1.0 for eight in ten. It told them apart no better than one constant does. Hydrogenated silicon came out at a third of the measured value, and a bulk diamond-like carbon at under a tenth. Three carbon films read 0.8 to 1.5 at room temperature, and 0.4 to 0.9 at 100 K.", "cautions": ["Some of these results are doubtful; see the notes after them."], "at_300_k_w_per_m_k": 1.77, "along_x_y_and_z_at_300_k_w_per_m_k": [2.15, 1.49, 1.67], "by_temperature_w_per_m_k": {"100 K": 0.383, "150 K": 0.731, "200 K": 1.1, "250 K": 1.45, "300 K": 1.77, "400 K": 2.27, "500 K": 2.62, "600 K": 2.87}, "notes_on_the_results": {"cautions": ["In this cell, halving or doubling the Gaussian changes the value at 100 K by 32%."]}}, "dielectric_response": {"method": "Perturbation theory in r²SCAN+rVV10 by our DFT code, on a shifted 2×2×2 mesh, with the ions' part from the harmonic modes at Γ. One soft mode can dominate that part in a cell.", "known_error": "These weren't checked against measurements, and defect levels in a quenched cell's gap can inflate them. In 16 cells the electronic constant was a median 7% above that of a method in VASP, and the static one 11%. In this cell, the program warned that the k-points may be too few for this response.", "electronic_dielectric_constant": 7.53, "static_dielectric_constant": 8.08, "mean_born_charges_e": {"C": -0.01, "H": 0.05}}, "notes_on_the_results": {"remarks": ["1 of the 6 melts ended with crystallites or stacked layers, and is left out."]}, "run_times": ["r²SCAN+rVV10 relaxation, perturbation theory with a field and Allen–Feldman sums in our DFT code (115 atoms): 473 s on 16 vCPUs (AMD EPYC)."]}